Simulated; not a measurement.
{"formula": "BaSnO3", "space_group": "Pm-3m", "property": "the gap in a hybrid that is tuned to an exact condition in this crystal", "method": {"name": "an optimally tuned hybrid, starting from the crystal as relaxed in r²SCAN", "program": "Our DFT code; Quantum ESPRESSO 7.5 and the patched development version 8.0dev_s227 for the tuning; Wannier90 4.0.3", "run_in": "an optimally tuned hybrid with spin–orbit coupling", "in_general": "It is a PBE-based variant of Wing et al.'s hybrid (arXiv:2012.03278). Exact exchange has a share 1/ε∞ at long range. At short range it is tuned until removing an electron from a valence Wannier function costs its level's depth. Elements beyond Ni bring spin–orbit coupling. On 16 simple solids' measured cells, ours missed measured gaps by 0.13 eV on average, 0.4 at worst, allowing for omitted zero-point motion. Quantum ESPRESSO gives the energies, Wannier90 the function, pydefect the images' term and our DFT code the bands. Our own scripts find the share and the function's level and spread, and take spin–orbit coupling and off-mesh edges from a simpler hybrid.", "caveats": ["With r²SCAN's permittivity in place of a hybrid's, this version's gaps lay 0.1 eV under the published method's on average in 16 solids, and 0.3 eV under at most."]}, "notes": ["The crystal as relaxed in r²SCAN was calculated, with no atom moved, in a hybrid based on PBE whose share of exact exchange changes smoothly with the distance between electrons, from one value to another, and is half-way at 1.3 Å. That distance, set by a range parameter of 0.2 per bohr, is held fixed. Quantum ESPRESSO and Wannier90 tuned the share, and our DFT code gave the bands."], "values": {"band_gap_by_the_optimally_tuned_hybrid_in_eV": 3.12, "excess_of_the_least_direct_gap_over_the_band_gap_by_the_optimally_tuned_hybrid_in_eV": 0.38, "tuned_share_of_exact_exchange_at_short_range_in_%": 24.8, "spread_of_the_Wannier_function_that_it's_tuned_on_in_Å²": 1.01}, "structure": {"cell": {"a": 4.131}, "sites": [["Ba", "1a", 0, 0, 0], ["Sn", "1b", 0.5, 0.5, 0.5], ["O", "3c", 0, 0.5, 0.5]], "relaxed_in": "r²SCAN", "starting_structure": "a measured one from the Crystallography Open Database"}, "notes_on_the_results": {"notes": ["At long range the share is 23.0%, the inverse of the electronic permittivity, which by perturbation theory in r²SCAN is 4.35.", "The share at short range was tuned on a Wannier function of the topmost isolated valence bands (12 per formula unit). Of the functions nearest to O, which make up 99% of the levels near the valence top, it had the highest mean level in a first trial. Its centre is at O, and its spread is 1.01 Å².", "In exact theory, taking an electron out of the highest filled level costs just that level's depth. A solid's bands are too spread out to show whether a hybrid obeys this, so it is asked of the function. In a cell of 40 atoms, with 0.58 eV added for the hole's periodic images, taking the electron out cost 0.04 eV more than the depth at a share of 24%, and 0.19 eV less than the depth at a share of 29%. A straight line through those gives the tuned share, 24.8%. An error of a tenth in the images' term would move that by 1.3 points.", "Band gap in the tuned hybrid, with spin–orbit coupling: 3.12 eV, indirect, from R to Γ. The least direct gap is 3.50 eV, at Γ. Without the coupling the band gap is the same."]}, "run_times": {"this_calculation": ["Our DFT code, r²SCAN DFPT permittivity and Born charges with their ground state (5 atoms, 256 k-points, 256-point k-mesh for the field's response in a reduced basis): 2.1 min on 4 vCPUs (Intel Xeon).", "pydefect, image-charge correction: 2 s on 4 vCPUs (AMD EPYC).", "Our DFT code, PBE-based global hybrid single point (5 atoms, 128 k-points): 7 s on 16 vCPUs (Intel Xeon).", "Our DFT code, range-separated hybrid single point (5 atoms, 128 k-points): 18 s on 16 vCPUs (Intel Xeon).", "Our DFT code, r²SCAN+SOC single point with band energies (5 atoms, 5×5×5 k-mesh, with a search for the band edges over many further k-points): 29 s on 4 vCPUs (Intel Xeon).", "Our DFT code, PBE-based global hybrid+SOC single point (5 atoms, 128 k-points): 55 s on 16 vCPUs (Intel Xeon)."]}}